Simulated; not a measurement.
{"formula": "V4W5Mo", "space_group": "P4/mmm", "property": "Bader charges", "method": {"name": "r²SCAN, with Bader's analysis of the density", "program": "our DFT code", "known_error": "In our tests on over 100 crystals, our DFT code's and VASP's mean charges of an element differed by 0.01 e in the median, and by about 0.3 e at most, in perchlorates, where our DFT code's match a calculation with all the electrons."}, "notes": ["Sites are numbered by element in the order of the structure's list, and are given only where an element's atoms differ by 0.05 e or more.", "A Bader charge is not an oxidation state: in a salt it's usually smaller, and in an alloy it also counts how the atoms share the space.", "Our own script averages the atoms' charges, and gives any maximum of the density on a bond between two like atoms of a non-metal or metalloid to those atoms.", "Electrons between the atoms, as in an electride, count as an atom's unless the density has a maximum there.", "The values leave out spin–orbit coupling."], "structure": {"cell": {"a": 3.089, "c": 15.398}, "sites": [["V", "2g", 0, 0, 0.099], ["V", "2g", 0, 0, 0.297], ["W", "1c", 0.5, 0.5, 0], ["W", "2h", 0.5, 0.5, 0.1983], ["W", "2h", 0.5, 0.5, 0.3966], ["Mo", "1b", 0, 0, 0.5]], "relaxed_in": "r²SCAN", "starting_structure": "a calculated one from the Alexandria database"}, "values": {"mean_charges_e": {"V": 0.75, "W": -0.6, "Mo": 0.01}, "charges_of_unlike_sites_e": {"W1": -0.74, "W2": -0.73, "W3": -0.4}, "mean_basin_volumes_Å3": {"V": 10.2, "W": 18.3, "Mo": 14.7}}, "ground_state": {"method": "r²SCAN", "program": "our DFT code", "energy_above_hull_meV_per_atom": 19, "magnetic_order": "none"}, "run_times": {"this_property": ["Our DFT code, r²SCAN single point with Bader charges (10 atoms, 576 k-points): 31 s on 4 vCPUs (AMD EPYC)."]}}